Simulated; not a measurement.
{"formula": "Ba3GeSe4", "space_group": "Pmn2_1", "property": "large polarons", "method": {"name": "r²SCAN+rVV10, by Fröhlich's model and Feynman's solution of it, from the band masses, the Born charges and the vibrations at Γ, with the response to a field in r²SCAN", "program": "dft", "known_error": "In our tests on six simple semiconductors and halides, the electrons' coupling lay within 20% of the value that follows from measurements in five (listed by Devreese, arXiv:cond-mat/0004497) and was half of it in CuCl (whose measured phonon we took from memory), and holes, edges of d or f bands and compounds of Pb, Bi or Po weren't tested."}, "notes": ["The remaining notes are on the crystal's structure and ground state.", "The gap in r²SCAN+rVV10 is typically 20 to 30% too narrow, by our tests."], "caution": "Some of these results are doubtful; see the notes after them.", "structure": {"cell": {"a": 12.84, "b": 6.528, "c": 6.527}, "sites": [["Ba", "2a", 0, 0.2437, 0], ["Ba", "4b", 0.25, 0.2484, 0.4942], ["Ge", "2a", 0, 0.7837, 0.4587], ["Se", "2a", 0, 0.1672, 0.4966], ["Se", "2a", 0, 0.7482, 0.0749], ["Se", "4b", 0.244, 0.7489, 0.4927]], "relaxed_in": "r²SCAN+rVV10", "starting_structure": "a calculated one from the Alexandria database"}, "values": {"electron_frohlich_coupling": null, "electron_polaron_binding_meV": null, "electron_polaron_mass_m_e": null, "hole_frohlich_coupling": null, "hole_polaron_binding_meV": null, "hole_polaron_mass_m_e": null, "mean_longitudinal_polar_phonon_meV": null}, "ground_state": {"method": "r²SCAN+rVV10", "program": "dft", "energy_above_hull_meV_per_atom": 90, "magnetic_order": "none"}, "notes_on_the_results": {"notes": ["A vibration at Γ is imaginary, at 50i cm⁻¹, so the crystal would distort. That vibration's kinetic energy is 65% Ge and 35% Se. The model can't be solved with that vibration. ε∞, which doesn't depend on the vibrations, is 5.53."]}, "run_times": {"this_property": ["r²SCAN+rVV10 finite-difference Γ-point phonons with their ground state (16 atoms, 36 k-points): 4.4 min on 16 vCPUs (Intel Xeon).", "r²SCAN DFPT permittivity and Born charges with their ground state (16 atoms, 36 k-points, further k-points of its own for the field's response): 1.7 min on 16 vCPUs (Intel Xeon).", "r²SCAN+rVV10 single point with band energies, 4 runs (16 atoms, 18 k-points): from 8 s (bands at 22 k-points) to 51 s (bands at 56 k-points) on 16 vCPUs, summing to 1.9 min.", "r²SCAN+rVV10 single point with band energies, 3 runs (16 atoms, 18 k-points): from 33 s (bands at 4 k-points) to 39 s (bands at 7 k-points) on 4 vCPUs (Intel Xeon), summing to 1.8 min.", "Together these used 2.3 vCPU-hours."]}}